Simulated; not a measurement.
{"formula": "Cs2LiGaF6", "space_group": "P-3m1", "property": "Bader charges", "method": {"name": "r²SCAN, with Bader's analysis of the density", "program": "our DFT code", "known_error": "In our tests on over 100 crystals, our DFT code's and VASP's mean charges of an element differed by 0.01 e in the median, and by about 0.3 e at most, in perchlorates, where our DFT code's match a calculation with all the electrons."}, "notes": ["A Bader charge is not an oxidation state: in a salt it's usually smaller, and in an alloy it also counts how the atoms share the space.", "Our own script averages the atoms' charges, and gives any maximum of the density on a bond between two like atoms of a non-metal or metalloid to those atoms.", "The remaining notes are on the crystal's structure and ground state.", "The gap of a halide in r²SCAN is typically 25 to 35% too narrow, by our tests."], "values": {"mean_charges_e": {"Cs": 0.93, "Li": 0.91, "Ga": 2.16, "F": -0.82}, "mean_basin_volumes_Å3": {"Cs": 34.2, "Li": 2.9, "Ga": 6.4, "F": 15.3}}, "structure": {"cell": {"a": 6.231, "c": 5.047}, "sites": [["Cs", "2d", "1/3", "2/3", 0.2276], ["Li", "1a", 0, 0, 0], ["Ga", "1b", 0, 0, 0.5], ["F", "6i", 0.1388, 0.8612, 0.731]], "relaxed_in": "r²SCAN", "starting_structure": "a measured one from the Crystallography Open Database"}, "ground_state": {"method": "r²SCAN", "program": "our DFT code", "energy_above_hull_meV_per_atom": 0, "magnetic_order": "none"}, "run_times": {"this_property": ["Our DFT code, r²SCAN single point with Bader charges (10 atoms, 252 k-points): 10 s on 4 vCPUs (AMD EPYC)."]}}